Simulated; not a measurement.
{"formula": "La3Ga5ZrO14", "space_group": "P321", "property": "lattice thermal conductivity", "of": {"temperature_K": 300}, "method": {"name": "the phonons' Boltzmann equation with three-phonon, four-phonon and isotope scattering, and wave-like tunnelling between branches, on forces from r²SCAN", "program": "The DFT code, phono3py 4.13 and FourPhonon 1.3, with our own scripts for the force constants", "known_error": "In our test of r²SCAN near 300 K on 44 crystals that are bonded in three dimensions, it lay typically 13% above single crystals' measured values and 50% above polycrystals', and one in ten was off by a factor of 2."}, "notes": ["The crystal is taken as perfectly ordered, and any mixing of its elements on one kind of site, as in a solid solution, would usually lower the conductivity, and greatly if their masses differ widely.", "The conductivity is a mean over directions, for the perfect lattice as it is at 0 K, whether or not that survives to this temperature.", "The force constants were fitted to the forces in 62 randomly displaced supercells, with Born charges found by perturbation theory with r²SCAN.", "The strongest bonds set the cubic forces' share, which says little of a loosely held atom.", "The carriers' medians are weighted by the heat that each mode carries, and that of the free path needn't be the product of the other two. These medians follow whichever modes still carry the heat, so more scattering can raise them.", "Branches are counted from the lowest at each wavevector.", "The phonons' mesh has 225 wavevectors, and a listed mode's share of the heat is that of all its equivalent wavevectors together. The modes nearest Γ also stand for the longer waves that the mesh misses, so their shares, and those of the lowest frequencies, depend on the mesh. The four-phonon rates are sampled at random, so the lifetime and share of a mode that is scattered mostly that way can be far off.", "Tunnelling between branches is in the conductivity, and is left out of the shares of the heat and of the medians.", "An element's sites are numbered in the order in which the structure lists them.", "Wavevectors q are in the reciprocal axes of the conventional cell.", "The remaining notes are on the crystal's structure and ground state.", "The gap in r²SCAN is typically 20 to 30% too narrow, by our tests."], "values": {"conductivity_W_per_m_K": 1.4, "conductivity_by_axis_W_per_m_K": {"a": 1.2, "b": 1.2, "c": 1.8}, "isotopically_pure_conductivity_W_per_m_K": 1.4, "conductivity_in_100_nm_grains_W_per_m_K": 1.3, "conductivity_by_axis_within_one_100_nm_grain_W_per_m_K": {"a": 1.2, "b": 1.2, "c": 1.6}, "frequency_below_which_heat_is_carried_in_100_nm_grains_cm-1": {"50%": 64, "90%": 303}, "percent_of_heat_by_the_lowest_three_branches_in_100_nm_grains": 49, "lattice_thermal_diffusivity_mm2_per_s": 0.59, "isochoric_heat_capacity_MJ_per_m3_K": 2.4, "heat_carriers": {"median_free_path_nm": 5.8, "median_speed_km_per_s": 2.2, "median_lifetime_ps": 2.6, "percent_of_heat_capacity_that_carries_half_the_heat": 1.1}, "frequency_below_which_heat_is_carried_cm-1": {"50%": 62, "90%": 284}, "percent_of_heat_by_frequency_cm-1": {"0 to 50": 44, "50 to 100": 26, "100 to 150": 7, "150 to 200": 6, "200 to 250": 4, "250 to 300": 4, "300 to 350": 2, "350 to 400": 0, "400 to 450": 1, "450 to 500": 1, "over 500": 4}, "percent_of_heat_by_branch": {"1": 18, "2": 30, "3": 5, "4": 9, "5": 3, "6": 1, "7 to 69": 33}, "modes_that_carry_the_most_heat": [{"branch": 2, "at": "q = (1/5, 0, 0)", "equivalent_wavevectors": 6, "frequency_cm-1": 26, "speed_km_per_s": 2.7, "lifetime_ps": 10, "percent_of_heat": 6.1}, {"branch": 1, "at": "q = (1/5, 0, 0)", "equivalent_wavevectors": 6, "frequency_cm-1": 24, "speed_km_per_s": 2.5, "lifetime_ps": 12, "percent_of_heat": 5.8}, {"branch": 2, "at": "q = (0, 1/5, 1/9)", "equivalent_wavevectors": 6, "frequency_cm-1": 35, "speed_km_per_s": 2.8, "lifetime_ps": 9.7, "percent_of_heat": 4.9}, {"branch": 1, "at": "q = (0, 0, 1/9)", "equivalent_wavevectors": 2, "frequency_cm-1": 20, "speed_km_per_s": 3.0, "lifetime_ps": 20, "percent_of_heat": 3.6}, {"branch": 4, "at": "q = (0, 1/5, 1/9)", "equivalent_wavevectors": 6, "frequency_cm-1": 64, "speed_km_per_s": 4.2, "lifetime_ps": 2.5, "percent_of_heat": 3.0}, {"branch": 1, "at": "q = (0, 1/5, 1/9)", "equivalent_wavevectors": 6, "frequency_cm-1": 29, "speed_km_per_s": 2.4, "lifetime_ps": 7.6, "percent_of_heat": 2.9}, {"branch": 2, "at": "q = (1/5, 1/5, 1/9)", "equivalent_wavevectors": 12, "frequency_cm-1": 49, "speed_km_per_s": 2.3, "lifetime_ps": 4.9, "percent_of_heat": 2.8}, {"branch": 2, "at": "q = (0, 0, 1/9)", "equivalent_wavevectors": 2, "frequency_cm-1": 21, "speed_km_per_s": 2.6, "lifetime_ps": 17, "percent_of_heat": 2.5}], "heat_capacity_weighted_anharmonic_linewidth_percent_of_frequency": 3.7, "cubic_forces_at_classical_thermal_displacements_percent_of_harmonic": 16, "four_phonon_percent_of_heat_carrying_phonons_scattering": 17, "tunnelling_percent_of_conductivity": 39}, "structure": {"cell": {"a": 8.301, "c": 5.168}, "sites": [["La", "3e", 0.4267, 0, 0], ["Ga", "2d", "1/3", "2/3", 0.469], ["Ga", "3f", 0.7529, 0, 0.5], ["Zr", "1a", 0, 0, 0], ["O", "2d", "1/3", "2/3", 0.818], ["O", "6g", 0.083, 0.2295, 0.7551], ["O", "6g", 0.1467, 0.6875, 0.3032]], "relaxed_in": "r²SCAN", "starting_structure": "a calculated one from the Materials Project"}, "ground_state": {"method": "r²SCAN", "program": "dft", "energy_above_hull_meV_per_atom": 4, "magnetic_order": "none"}, "notes_on_the_results": {"notes": ["The conductivity would be 22% higher without four-phonon scattering, and unchanged in the relaxation-time approximation.", "Our own correction for the longest sound waves, which phono3py's mesh samples poorly, gives 9% of the conductivity.", "The grains' walls are taken to scatter every phonon. The conductivity in grains includes 0.56 W/(m K) of tunnelling, which was calculated again with the walls' scattering added to the modes' widths. The values by axis within one grain include tunnelling.", "Tunnelling isn't calculated again for the mean values without four-phonon scattering and with one isotope of each element, but is held at 0.55 W/(m K).", "By the fitted force constants, the lowest optical mode at Γ is 37 cm⁻¹, with 63% of its kinetic energy on O (58% on O3) and 26% on La; and the lowest mode of the waves that double the cell, at M, is 51 cm⁻¹, with 53% of its kinetic energy on La, 31% on Ga (17% on Ga2 and 13% on Ga1) and 14% on O. Under 40 cm⁻¹ the fit can be off by tens of cm⁻¹, and can hide a weak instability. A mode can be low because its atoms are heavy, so these shares needn't show which atom is held most loosely.", "A separate calculation of its harmonic spectrum, by frozen waves, found no imaginary mode at its own wavevectors."]}, "run_times": {"this_property": ["Drawing of randomly displaced supercells: 2 s on 4 vCPUs (AMD EPYC).", "r²SCAN single point, 56 runs: from 8 s (69 atoms, 6 k-points) to 36 s (115 atoms, 2×2×2 k-mesh) on 16 vCPUs (AMD EPYC), summing to 14 min.", "r²SCAN single point, 10 runs: from 20 s to 29 s (both of those: 69 atoms, 4 k-points) on 4 vCPUs (AMD EPYC), summing to 4.0 min.", "r²SCAN DFPT permittivity and Born charges with their ground state (23 atoms, 36 k-points, further k-points of its own for the field's response): 19 s on 16 vCPUs (AMD EPYC).", "phono3py and FourPhonon, phonon Boltzmann transport with three-phonon scattering and randomly sampled four-phonon processes, after a fit of force constants to given forces (23 atoms, 225 three-phonon q-points): 4.4 min on 16 vCPUs (AMD EPYC).", "Together these used 5.4 vCPU-hours."]}}